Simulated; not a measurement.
{"material": "amorphous In₇₅Hf₂₀Ga₅ oxide", "nominal_atomic_percent": {"Ga": 1.92, "Hf": 7.69, "In": 28.85, "O": 61.54}, "how_its_cells_were_made": "The learned potential PET-MAD-S 1.6 cooled 6 melts of about 104 atoms (starting temperature 3100 to 3600 K) at 68 to 240 K/ps, with its pressure corrected to DFT's, to 45% of their starting temperature, and then to 300 K in a few ps. VASP, in r²SCAN+rVV10 without spin, then relaxed each glass's atoms and volume at 0 K. Springs kept the hot anions from pairing. So fast a quench leaves more disorder than a real glass has, and the composition may really crystallise or unmix.", "cell": "Number 1 of 6. One cell's values scatter about the glass's.", "atoms_in_the_cell": {"Ga": 2, "Hf": 8, "In": 30, "O": 64}, "structure": {"method": "A learned potential's quench, last relaxed in r²SCAN+rVV10 by our DFT code.", "cubic_cell_side_angstrom": 11.038, "positions_angstrom": {"Ga": [[8.83, 2.17, 9.04], [7.61, 0.33, 0.18]], "Hf": [[5.04, 5.98, 1.37], [8.07, 7.58, 0.86], [7.77, 3.97, 0.92], [5.84, 9.33, 2.35], [6.64, 0.36, 7.81], [2.63, 8.19, 0.55], [4.72, 0.32, 5.12], [7.85, 9.66, 5.17]], "In": [[10.65, 1.78, 2.18], [5.4, 8.22, 9.78], [3.46, 8.88, 6.94], [2.53, 0.14, 2.02], [10.45, 10.06, 0.55], [8.26, 5.69, 9.06], [1.38, 2.0, 5.03], [2.15, 2.43, 10.61], [10.89, 5.28, 0.39], [10.57, 7.64, 3.25], [8.66, 9.16, 9.0], [9.49, 6.9, 6.16], [2.18, 4.77, 2.46], [2.45, 5.52, 9.69], [0.81, 9.91, 5.11], [4.08, 0.13, 9.55], [10.82, 4.05, 7.58], [5.71, 3.51, 9.5], [10.2, 4.51, 3.86], [7.41, 3.78, 6.32], [2.2, 5.57, 6.14], [0.54, 0.29, 8.15], [4.6, 3.85, 4.52], [3.36, 2.68, 7.53], [5.29, 1.97, 1.67], [3.36, 8.01, 3.8], [0.68, 7.97, 8.71], [7.72, 1.72, 4.09], [5.37, 6.22, 6.74], [7.09, 6.63, 3.92]], "O": [[0.31, 0.61, 6.14], [1.16, 7.15, 10.64], [7.65, 8.44, 2.77], [8.05, 9.94, 7.23], [5.06, 7.89, 7.82], [0.37, 4.87, 9.38], [4.19, 0.94, 3.16], [7.07, 2.86, 2.47], [1.77, 4.27, 0.51], [5.91, 2.39, 5.03], [3.74, 1.21, 0.37], [9.76, 7.45, 8.2], [7.16, 5.79, 1.94], [1.3, 8.17, 4.08], [6.36, 0.0, 1.51], [6.73, 0.31, 5.78], [3.77, 9.32, 2.04], [3.17, 9.91, 5.02], [8.19, 0.5, 9.43], [2.32, 1.17, 8.86], [6.08, 4.86, 11.0], [8.93, 3.21, 4.92], [7.44, 7.5, 9.71], [6.25, 5.13, 5.13], [3.37, 1.81, 5.61], [4.06, 4.51, 6.68], [5.95, 7.96, 0.78], [7.44, 7.62, 5.77], [4.63, 10.71, 7.18], [3.02, 6.7, 1.96], [2.73, 4.63, 4.36], [3.64, 7.13, 5.67], [9.16, 6.26, 4.08], [4.43, 4.13, 2.23], [9.3, 0.71, 1.03], [5.12, 1.8, 8.48], [0.99, 0.42, 3.49], [1.44, 9.4, 7.32], [1.33, 9.58, 1.15], [1.03, 1.23, 0.78], [6.47, 4.91, 8.07], [3.4, 9.22, 10.02], [10.73, 9.84, 9.45], [8.94, 5.88, 0.08], [9.97, 8.13, 1.38], [5.21, 7.17, 3.14], [5.83, 9.68, 4.3], [6.0, 10.29, 9.53], [8.46, 3.71, 9.95], [8.32, 9.51, 0.03], [7.65, 2.17, 7.59], [0.29, 5.78, 2.44], [9.69, 3.69, 1.67], [8.72, 11.02, 3.98], [10.58, 2.13, 8.56], [9.89, 8.79, 5.09], [0.11, 5.55, 5.79], [3.48, 3.71, 9.45], [1.51, 3.39, 6.71], [8.98, 4.98, 7.22], [6.66, 2.23, 0.01], [2.17, 6.68, 7.97], [0.68, 3.12, 3.43], [4.01, 6.64, 10.66]]}}, "density": {"method": "The volume that VASP's r²SCAN+rVV10 gave after the learned potential's quench.", "known_error": "It was 4% from the measured density (root mean square) in 45 oxide glasses and dense films.", "g_per_cm3": 7.45}, "thermal_conductivity": {"method": "Calculated by the harmonic theory of Allen and Feldman, in r²SCAN+rVV10 without spin, by our plane-wave PAW DFT code. That relaxed the cell's atoms again at its volume, to 0.003 eV/Å, and found its force constants by perturbation theory, at 500 eV and Γ. They were interpolated to 4×4×4 wavevectors, with the long-ranged forces of the Born charges. A mode's diffusivity sums its couplings to the others by the heat flux, and we gave that sum's delta function a Gaussian's standard deviation of 0.98 meV, which is four spacings of the lower half of the modes. The modes have Bose–Einstein statistics, and the structure is frozen at every temperature. Anharmonicity, the long free paths of sound waves, any electrons' heat and a film's interfaces are left out.", "known_error": "It usually reads low, and it failed its check on films. For about 55 bulk oxide glasses at room temperature, it gave a median 0.8 of the measured value, and 0.65 to 1.1 for eight in ten. About a quarter of those were measured as diffusivities, which we multiplied by our own heat capacities. For 19 oxide and nitride films the median was 0.8 too, but that range was 0.5 to 1.6, and it predicted the changes between one laboratory's films no better than assuming none. In–Zn and In–Ga–Zn oxides read 0.45 to 0.75, and no oxide of Hf or Zr could be checked. Other temperatures are nearly unchecked, and the cold values can be much lower still, as Si₃N₄'s was at 100 K.", "at_300_k_w_per_m_k": 0.817, "along_x_y_and_z_at_300_k_w_per_m_k": [0.803, 0.816, 0.833], "by_temperature_w_per_m_k": {"100 K": 0.446, "150 K": 0.594, "200 K": 0.697, "250 K": 0.768, "300 K": 0.817, "400 K": 0.876, "500 K": 0.908, "600 K": 0.926}}, "dielectric_response": {"method": "Perturbation theory in r²SCAN+rVV10 by our DFT code, on a shifted 2×2×2 mesh, with the ions' part from the harmonic modes at Γ. One soft mode can dominate that part in a cell.", "known_error": "These weren't themselves checked against measurements. In 356 oxide cells both constants were a median 2% above those of a method in VASP, whose static constant erred by about 25% against measured oxides. That one was 1.6 to 1.8 times too high for five of nine films with much La or Zr, and only 0.4 to 0.6 of the four highest measured constants, those of Nb₂O₅, SrTa₂O₆, LaLuO₃ and a bismuth borate.", "electronic_dielectric_constant": 4.38, "static_dielectric_constant": 17.4, "mean_born_charges_e": {"Ga": 3.13, "Hf": 4.89, "In": 3.29, "O": -2.25}}, "notes_on_the_results": {"remarks": ["1 of the 6 melts showed Bragg peaks at first, and ended amorphous only when cooled again, faster."]}, "run_times": ["r²SCAN+rVV10 relaxation, perturbation theory with a field and Allen–Feldman sums in our DFT code (104 atoms): 689 s on 16 vCPUs (AMD EPYC)."]}